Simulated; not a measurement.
{"title": "On NiCl₂(10-14), one Ni atom takes 2 Br in exchange for the surface's halide", "sort": "ligand exchange", "process": "A model of a step in thermal atomic layer etching. Materials and reagents are varied systematically, so this pair needn't be a known or workable etch.", "surface": "NiCl₂(10-14). The reacting atom is one of the top Ni atoms, chosen for its low coordination. It starts with 5 Cl as neighbours, of which no Cl is terminal.", "notation": "Each energy is that of its equation's right side less the left, so it's negative where energy is released. What isn't in square brackets is a gas.", "series": [{"series": "On chlorides, heavier halides and chlorinated surfaces, a metal atom takes 2 Br in exchange for the surface's halide", "what_changes": "the surface", "here": "NiCl₂(10-14)"}, {"series": "On the (10-14) face of a dichloride of the CdCl₂ type, a metal atom takes 2 Br in exchange for the surface's halide", "what_changes": "the compound", "here": "NiCl₂"}, {"series": "On NiCl₂(10-14), one Ni atom takes 2 of an anionic ligand in exchange for the surface's halide", "what_changes": "the ligand", "here": "Br"}, {"series": "On NiCl₂(10-14), one Ni atom takes one Br after another", "what_changes": "their number", "here": 2}, {"series": "On chlorides, heavier halides and chlorinated surfaces, a metal atom takes as many Br as its valence", "what_changes": "the surface", "here": "NiCl₂(10-14)"}], "method": {"slab": "The slab was cut from the crystal, at r²SCAN+rVV10's lattice, as a stoichiometric and nonpolar one whose ending the learned potential PET-MAD chose. Both its sides were relaxed in r²SCAN+rVV10 before its lowest atoms were held. Its ions start in high spin, all parallel. The searches for lower electronic states keep that order, and no Hubbard U is used. For this record DFT relaxed all but the 18 held atoms of the slab's 72 (Ni₂₄Cl₄₈), in a periodic cell of 12.48 by 12.48 Å at 112° (1.44 nm²) that is 27.5 Å high.", "dft": "Plane-wave PAW DFT in our DFT code, with a cutoff of 570 eV (around which the plane waves fade out), the Γ point alone, Gaussian smearing of 0.02 eV and a dipole correction. Each gas is one molecule in a box, at the same cutoff. Structures were converged on r²SCAN+rVV10's own forces, to 0.03 eV/Å unless a doubt says otherwise, by our optimiser, in which a learned potential only chooses the next point. Each energy is then a single point with a search for lower electronic states, magnetic ones included. The values in HSE06-D3(BJ), rev-vdW-DF2, RPBE and ωB97M-V are such single points on r²SCAN+rVV10's structures, and not those methods' own minima or saddles. RPBE has no dispersion term, so can put a state that dispersion binds, as it does a large adsorbed molecule, far too high.", "search": "Each changed surface was searched with the potential PET-MAD-S 1.6, learned from r²SCAN without spin, with D3(BJ) added, in 144 to 480 relaxations from random starts, short hot dynamics, ligands placed anew and hops of anions. That potential was shown Mg in place of Ni, and Zn for the reacting atom. The lowest forms were then annealed and ranked again by a second learned potential, for further starts. Only forms in which every ligand is whole and bonded to the reacting atom, and no other metal atom has moved by over 1.6 Å, were counted. Those counts include a deeper search, from new starts and with more moves of anions, for the surface with 2 Br on its Ni atom and 2 Cl fewer and the surface without its Ni atom and 2 Cl. The vacancy was also searched without the limit on moves, which gained 0.1 eV at most. Molecules' shapes and spins were searched with the learned potential OrbMol-v2. DFT relaxed the lowest one or few of each, and its own lowest is given. A lower form may exist.", "crystal": "The bulk crystal is NiCl₂ in the space group R-3m, relaxed in r²SCAN+rVV10, with a 7×7×7 mesh of k-points. It starts as a ferromagnet, and its largest moment in μB ends at 1.7 in HSE06-D3(BJ), 1.5 in RPBE, 1.4 in rev-vdW-DF2, 1.6 in r²SCAN+rVV10 and 1.7 in ωB97M-V."}, "known_errors": ["This sort missed our check against the temperatures at which chlorosilanes and TiCl₄ begin to etch fluoride powders, which tests only an order. Over 17 cases, the energy of an atom's whole removal from one flat face in r²SCAN+rVV10 put 28 of 38 like pairs (74%) in the measured order, where the mark was 75% and chance gives 50%. Those cases rest on seven slabs, and no other ligand or sort of surface was tested.", "A search with twice the effort and another seed led DFT to a form of one of the changed surfaces over 0.1 eV lower in 11 of 46 repeated cases (by up to 1.33 eV). Those repeats were made without any deeper search. On halides, slabs with 1.5 to 2.1 times the atoms changed 12 cases' energies by 0.076 eV on average (2.1% of their mean size), and by at most 0.22. VASP, on the same structures and where it found the same total moments, changed 26 cases' energies by 0.035 eV on average (1.3% of their mean size), and by at most 0.18. A finer k-mesh changed 24 cases' energies by 0.007 eV on average (0.2% of their mean size), and by at most 0.08.", "With two or more ligands on the atom, one search alone can miss a far lower form. ", "Molecules and crystals passed our check of the changes between like cases, against measured or tabulated enthalpies, which include the vibrations that these energies lack. r²SCAN+rVV10's mean errors, with their shares of the enthalpies' mean size, were 0.17 eV (5%) for 19 sublimations of halides, 0.10 eV (9%) for 13 gaseous dimers and adducts, 0.31 eV (33%) for 9 gas reactions that each exchange two to four F for Cl (half of it from InF₃ alone) and 0.33 eV (35%) for 4 reactions that form gaseous acetylacetonates. In the first two groups its values mostly lie above the enthalpies. On r²SCAN+rVV10's structures the four shares were 4, 8, 50 and 52% in HSE06-D3(BJ); 11, 10, 39 and 46% in rev-vdW-DF2; 43, 42, 41 and 53% in RPBE; 4, 5, 35 and 24% in ωB97M-V.", "Energies are electronic ones, extrapolated to no smearing, with no zero-point, thermal or entropy terms and no spin–orbit coupling. They hold for this slab and coverage, and the slab's size wasn't varied for this case.", "These are differences between minima. No barrier was calculated, nor any decomposition of the ligands, and each gas is the one written molecule, though some would condense or form larger ones."], "values": [{"quantity": "energy to take up the last ligand from its acid", "definition": "[the surface with 1 Br on its Ni atom and 1 Cl fewer] + HBr → [the surface with 2 Br on its Ni atom and 2 Cl fewer] + HCl", "eV": {"r²SCAN+rVV10": -0.13, "HSE06-D3(BJ)": -0.18, "rev-vdW-DF2": -0.15, "RPBE": -0.09, "ωB97M-V": -0.12}, "agreement": "The 4 methods with dispersion agree on the sign, and span 0.06 eV, or 46% of r²SCAN+rVV10's value. RPBE, without dispersion, has the same sign as r²SCAN+rVV10."}, {"quantity": "energy for the atom to leave with its ligands", "definition": "[the surface with 2 Br on its Ni atom and 2 Cl fewer] → [the surface without its Ni atom and 2 Cl] + NiBr₂", "eV": {"r²SCAN+rVV10": 3.38, "HSE06-D3(BJ)": 3.35, "rev-vdW-DF2": 2.75, "RPBE": 1.24, "ωB97M-V": 3.44}, "agreement": "The 4 methods with dispersion agree on the sign, and span 0.69 eV, or 20% of r²SCAN+rVV10's value. RPBE, without dispersion, has the same sign as r²SCAN+rVV10."}, {"quantity": "energy for the atom to leave as its plain halide", "definition": "[the starting surface] → [the surface without its Ni atom and 2 Cl] + NiCl₂", "eV": {"r²SCAN+rVV10": 3.42, "HSE06-D3(BJ)": 3.31, "rev-vdW-DF2": 2.75, "RPBE": 1.39, "ωB97M-V": 3.47}, "agreement": "The 4 methods with dispersion agree on the sign, and span 0.72 eV, or 21% of r²SCAN+rVV10's value. RPBE, without dispersion, has the same sign as r²SCAN+rVV10."}, {"quantity": "energy of the whole removal from this site", "definition": "[the starting surface] + 2 HBr → [the surface without its Ni atom and 2 Cl] + NiBr₂ + 2 HCl", "eV": {"r²SCAN+rVV10": 3.11, "HSE06-D3(BJ)": 2.98, "rev-vdW-DF2": 2.43, "RPBE": 1.05, "ωB97M-V": 3.18}, "agreement": "The 4 methods with dispersion agree on the sign, and span 0.75 eV, or 24% of r²SCAN+rVV10's value. RPBE, without dispersion, has the same sign as r²SCAN+rVV10."}, {"quantity": "energy of the whole removal from the bulk crystal", "definition": "[one Ni atom's share of the bulk crystal] + 2 HBr → NiBr₂ + 2 HCl", "eV": {"r²SCAN+rVV10": 2.3, "HSE06-D3(BJ)": 2.24, "rev-vdW-DF2": 1.71, "RPBE": 0.55, "ωB97M-V": 2.34}, "agreement": "The 4 methods with dispersion agree on the sign, and span 0.63 eV, or 27% of r²SCAN+rVV10's value. RPBE, without dispersion, has the same sign as r²SCAN+rVV10."}], "states": {"about": "All of these are r²SCAN+rVV10's, unless a key names another method. An atom's number is its place in the cell, and a bonded neighbour is any atom within about 1.3 times the sum of the covalent radii. Atoms' moments are Hirshfeld's. A slab's gap and edges are those of the whole thin slab at its k-points, surface states and underside included, so they aren't the material's own. Where a molecule has no bound empty level, its LUMO is a state of its box. The dipole is the whole cell's, and is positive where its positive end is on top. Numbers differ from state to state. Positions are those of the reacting atom, its ligands and their bonded neighbours, or of the atoms around a vacancy, with the vacuum along +z.", "each": [{"state": "the starting surface", "formula": "Ni₂₄Cl₄₈", "bonded_neighbours_Å": {"Ni23": "Cl61 2.30, Cl66 2.30, Cl48 2.32, Cl58 2.41, Cl57 2.41"}, "bonds_that_tie_it_to_the_surface_Å": {"Ni23": [2.3, 2.3, 2.32, 2.41, 2.41]}, "bader_charges_e": {"Ni23": 1.11}, "moments_muB": {"cell": 48.0, "Ni23": 1.62, "sizes on the other Ni": "1.59 to 1.62"}, "gap_eV": {"r²SCAN+rVV10": 1.77, "HSE06-D3(BJ)": 3.66}, "band_edges_from_the_vacuum_eV": {"r²SCAN+rVV10": {"highest_filled": -6.74, "lowest_empty": -4.97}, "HSE06-D3(BJ)": {"highest_filled": -7.54, "lowest_empty": -3.88}}, "dipole_e_Å": 0.0, "positions_Å": "Ni23 9.66 1.98 13.49; Cl48 9.74 2.10 11.17; Cl57 9.17 4.34 13.56; Cl58 12.03 2.41 13.56; Cl61 10.26 -0.20 13.86; Cl66 7.41 1.73 13.87"}, {"state": "the surface with 1 Br on its Ni atom and 1 Cl fewer", "formula": "Ni₂₄BrCl₄₇", "other_starts_relaxed_by_dft_lie_higher_by_eV": [0.0, 0.03, 0.04, 0.04], "bonded_neighbours_Å": {"Ni23": "Cl61 2.30, Cl48 2.32, Cl58 2.40, Cl57 2.42, Br72 2.43"}, "bonds_that_tie_it_to_the_surface_Å": {"Ni23": [2.3, 2.32, 2.4, 2.42]}, "ligands'_bonds_to_metal_atoms_Å": ["Br: Br72–Ni22 2.43, Br72–Ni23 2.43"], "rise_from_its_starting_place_Å": 0.02, "bader_charges_e": {"Ni23": 1.08, "Br72": -0.48}, "moments_muB": {"cell": 48.0, "Ni23": 1.61, "Br72": 0.2, "sizes on the other Ni": "1.59 to 1.62"}, "gap_eV": {"r²SCAN+rVV10": 1.69, "HSE06-D3(BJ)": 3.53}, "dipole_e_Å": 0.0}, {"state": "the surface with 2 Br on its Ni atom and 2 Cl fewer", "formula": "Ni₂₄Br₂Cl₄₆", "other_starts_relaxed_by_dft_lie_higher_by_eV": [0.0, 0.01, 0.01, 0.02], "bonded_neighbours_Å": {"Ni23": "Cl48 2.32, Cl58 2.41, Cl57 2.41, Br71 2.43, Br72 2.43"}, "bonds_that_tie_it_to_the_surface_Å": {"Ni23": [2.32, 2.41, 2.41]}, "ligands'_bonds_to_metal_atoms_Å": ["Br: Br71–Ni22 2.42, Br71–Ni23 2.43", "Br: Br72–Ni23 2.43, Br72–Ni24 2.42"], "rise_from_its_starting_place_Å": 0.04, "bader_charges_e": {"Ni23": 1.04, "Br71": -0.48, "Br72": -0.48, "sum over the ligands": -0.96}, "moments_muB": {"cell": 48.0, "Ni23": 1.59, "Br71": 0.2, "Br72": 0.2, "sizes on the other Ni": "1.59 to 1.62"}, "gap_eV": {"r²SCAN+rVV10": 1.58, "HSE06-D3(BJ)": 3.37}, "band_edges_from_the_vacuum_eV": {"r²SCAN+rVV10": {"highest_filled": -6.57, "lowest_empty": -4.99}, "HSE06-D3(BJ)": {"highest_filled": -7.27, "lowest_empty": -3.91}}, "dipole_e_Å": -0.01, "positions_Å": "Ni22 6.77 3.97 13.51; Ni23 9.68 2.01 13.52; Ni24 12.59 0.05 13.51; Cl48 9.73 2.09 11.20; Cl57 9.16 4.36 13.56; Cl58 12.05 2.41 13.56; Br71 7.32 1.67 14.01; Br72 10.25 -0.31 14.01"}, {"state": "HBr", "formula": "HBr", "bonded_neighbours_Å": {"H1": "Br2 1.42"}, "bader_charges_e": {"H1": 0.13, "Br2": -0.13}}, {"state": "HCl", "formula": "HCl", "bonded_neighbours_Å": {"H1": "Cl2 1.28"}, "bader_charges_e": {"H1": 0.29, "Cl2": -0.29}}, {"state": "the surface without its Ni atom and 2 Cl", "formula": "Ni₂₃Cl₄₆", "other_starts_relaxed_by_dft_lie_higher_by_eV": [0.0, 1.11], "bonded_neighbours_Å": {"Cl47": "Ni19 2.32, Ni16 2.32", "Cl57": "Ni23 2.20, Ni19 2.41", "Cl56": "Ni22 2.20, Ni16 2.41", "Ni23": "Cl57 2.20, Cl59 2.24, Cl60 2.29, Cl58 2.30", "Ni22": "Cl56 2.20, Cl63 2.24, Cl54 2.29, Cl45 2.29", "Cl59": "Ni23 2.24, Ni17 2.34", "Ni21": "Cl52 2.36, Cl53 2.37, Cl55 2.38, Cl58 2.40, Cl33 2.40, Cl60 2.44", "Ni17": "Cl61 2.29, Cl33 2.32, Cl59 2.34, Cl48 2.39, Cl60 2.41"}, "moments_muB": {"cell": 46.0, "sizes on the other Ni": "1.59 to 1.64"}, "gap_eV": {"r²SCAN+rVV10": 1.41, "HSE06-D3(BJ)": 3.27}, "dipole_e_Å": 0.2, "positions_Å": "Ni17 15.47 -1.84 13.50; Ni21 15.00 0.59 11.11; Ni22 6.77 4.25 13.47; Ni23 12.85 0.17 13.47; Cl47 9.73 2.09 11.12; Cl56 8.97 4.28 13.61; Cl57 12.05 2.21 13.61; Cl59 13.18 -2.00 13.97"}, {"state": "NiBr₂", "formula": "NiBr₂", "bonded_neighbours_Å": {"Ni1": "Br3 2.18, Br2 2.18"}, "bader_charges_e": {"Ni1": 0.85, "Br2": -0.43, "Br3": -0.43}, "moments_muB": {"molecule": 2.0, "Ni1": 1.53, "Br2": 0.24, "Br3": 0.24}, "homo_lumo_gap_eV": {"r²SCAN+rVV10": 1.97, "HSE06-D3(BJ)": 3.45}, "positions_Å": "Ni1 8.01 8.00 8.00; Br2 8.10 9.82 9.19; Br3 7.91 6.18 6.81"}, {"state": "NiCl₂", "formula": "NiCl₂", "bonded_neighbours_Å": {"Ni1": "Cl3 2.04, Cl2 2.04"}, "bader_charges_e": {"Ni1": 0.99, "Cl3": -0.49}, "moments_muB": {"molecule": 2.0, "Ni1": 1.55, "Cl2": 0.22, "Cl3": 0.22}}]}, "run_times": ["r²SCAN+rVV10 relaxation in our DFT code, with the learned potential PET-MAD choosing the steps, 17 runs (69 to 72 atoms): 149 to 535 s each on 16 vCPUs (AMD EPYC, Intel Xeon).", "r²SCAN+rVV10 single point in our DFT code, with a search for lower electronic states, 17 runs (69 to 72 atoms): 85 to 453 s each on 16 vCPUs (AMD EPYC, Intel Xeon).", "search for low forms with the learned potential PET-MAD and D3(BJ), 5 runs (69 to 72 atoms): 682 to 1,660 s each on 16 vCPUs (AMD EPYC, Intel Xeon).", "search for low forms with the learned potential PET-MAD and D3(BJ), 3 runs (69 to 72 atoms): 618 to 865 s each on 32 vCPUs (AMD EPYC, Intel Xeon).", "rev-vdW-DF2 single point in our DFT code, with a search for lower electronic states, 5 runs (69 to 72 atoms): 79 to 166 s each on 16 vCPUs (AMD EPYC, Intel Xeon).", "RPBE single point in our DFT code, with a search for lower electronic states, 5 runs (69 to 72 atoms): 41 to 64 s each on 16 vCPUs (AMD EPYC).", "HSE06-D3(BJ) single point in our DFT code, with a search for lower electronic states, 3 runs (69 to 72 atoms): 21 to 25 s each on one H200.", "ωB97M-V single point in our DFT code, with a search for lower electronic states, 3 runs (69 to 72 atoms): 49 to 63 s each on one H200.", "anneals by molecular dynamics, and relaxations with a learned potential, and not DFT, 4 runs (69 to 72 atoms): 80 to 228 s each on one shared H100.", "HSE06-D3(BJ) single point in our DFT code, with a search for lower electronic states, 2 runs (72 atoms): 541 to 947 s each on 16 vCPUs (AMD EPYC, Intel Xeon).", "ωB97M-V single point in our DFT code, with a search for lower electronic states, 2 runs (72 atoms): 1,685 to 2,412 s each on 16 vCPUs (AMD EPYC, Intel Xeon).", "search for a molecule's low forms with the learned potential OrbMol-v2, 4 runs (2 to 3 atoms): 9 to 17 s each on 8 vCPUs (AMD EPYC, Intel Xeon).", "r²SCAN+rVV10 relaxation of a molecule in our DFT code, with the learned potential OrbMol-v2 choosing the steps, 4 runs (2 to 3 atoms): 13 to 132 s each on 16 vCPUs (AMD EPYC).", "r²SCAN+rVV10 single point of a molecule in our DFT code, with a search for lower electronic states, 3 runs (2 to 3 atoms): 36 to 88 s each on 8 vCPUs (AMD EPYC).", "rev-vdW-DF2 single point of a molecule in our DFT code, with a search for lower electronic states, 3 runs (2 to 3 atoms): 19 to 54 s each on 8 vCPUs (AMD EPYC).", "RPBE single point of a molecule in our DFT code, with a search for lower electronic states, 3 runs (2 to 3 atoms): 9 to 25 s each on 8 vCPUs (AMD EPYC).", "HSE06-D3(BJ) single point of a molecule in our DFT code, with a search for lower electronic states, 2 runs (2 atoms): 17 to 21 s each on 8 vCPUs (AMD EPYC).", "ωB97M-V single point of a molecule in our DFT code, with a search for lower electronic states, 2 runs (2 atoms): 59 to 60 s each on 8 vCPUs (AMD EPYC).", "r²SCAN+rVV10 single point of a molecule in our DFT code, with a search for lower electronic states (3 atoms): 176 s on 16 vCPUs (Intel Xeon).", "rev-vdW-DF2 single point of a molecule in our DFT code, with a search for lower electronic states (3 atoms): 207 s on 16 vCPUs (Intel Xeon).", "RPBE single point of a molecule in our DFT code, with a search for lower electronic states (3 atoms): 31 s on 16 vCPUs (AMD EPYC 9755).", "HSE06-D3(BJ) single point of a molecule in our DFT code, with a search for lower electronic states (3 atoms): 58 s on 16 vCPUs (AMD EPYC).", "ωB97M-V single point of a molecule in our DFT code, with a search for lower electronic states (3 atoms): 139 s on 16 vCPUs (Intel Xeon).", "HSE06-D3(BJ) single point of a molecule in our DFT code, with a search for lower electronic states (3 atoms): 13 s on one H200.", "ωB97M-V single point of a molecule in our DFT code, with a search for lower electronic states (3 atoms): 22 s on one H200.", "r²SCAN+rVV10 single point of the bulk crystal in our DFT code, with a search for lower electronic states (3 atoms): 4 s on 16 vCPUs (AMD EPYC).", "rev-vdW-DF2 single point of the bulk crystal in our DFT code, with a search for lower electronic states (3 atoms): 5 s on 16 vCPUs (AMD EPYC).", "RPBE single point of the bulk crystal in our DFT code, with a search for lower electronic states (3 atoms): 4 s on 16 vCPUs (AMD EPYC).", "HSE06-D3(BJ) single point of the bulk crystal in our DFT code, with a search for lower electronic states (3 atoms): 46 s on 16 vCPUs (AMD EPYC).", "ωB97M-V single point of the bulk crystal in our DFT code, with a search for lower electronic states (3 atoms): 14 s on one H200."]}